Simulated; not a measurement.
{"material": "amorphous Zr₈₄La₁₆ oxide", "family": "amorphous high-κ oxides", "design": {"base": "Zr", "second": "La", "second_percent": 16, "third": null, "third_percent": 0, "fourth": null, "fourth_percent": 0, "nitrogen": 0}, "nominal_atomic_percent": {"La": 5.48, "O": 65.75, "Zr": 28.77}, "method": "One cell of this glass, which learned potentials quenched from the melt and DFT then relaxed. One cell's values scatter about the glass's. Springs kept the hot anions from pairing. So fast a quench leaves more disorder than a real glass has, and the composition may really crystallise or unmix. VASP then calculated the cells in r²SCAN+rVV10 at one k-point, without spin. A cell counts as relaxed if no force is over 0.15 eV/Å. A learned potential proposes how the ions follow a strain or a field, and directions in which it slides are pinned. That can leave one cell's modulus a fifth too high. The moduli are Voigt's averages, an upper bound. Neighbours are counted within 1.32 times the cation's usual distance to its three nearest anions, and their means are over the cations. The mean bond length averages each kind of bond's median. The formation energy is from the elements' crystals and molecules, whose runs had their own cutoff and k-meshes, with no correction. The electrons' responses are plain r²SCAN's. The spectrum is of independent electrons on a finer mesh, with the empty bands raised by HSE06's shift. Tauc's line is fitted where α is 30,000 to 200,000 per cm, and no gap is given where it ends well below the cells' lowest transitions. The index is at 633 nm, from ε∞ in a finite field, with that spectrum's dispersion.", "check_against_measurements": {"summary": "Against measurements on dense films and bulk glasses of oxides and oxynitrides, this method's mean error, and its root-mean-square error in a change, were: density 1% low and 5% (45 cases); Young's modulus 18% low and 21% (29 cases); index 1% high and 3% (34 cases); dielectric constant κ 3% low and 37% (76 cases); Tauc gap 13% low and 23% (31 cases, and 1 with no value). Over amorphous materials of all sorts, they were 1% high and 2% for 50 bond lengths, and 1% high and 13% for 53 coordination numbers. No formation energy or thermal conductivity was compared.", "properties": {"density": {"bar": "met", "least_change_taken_as_resolved": "12%"}, "Young's modulus": {"bar": "missed, with an error in a change of 21% (23% among films), against a bar of 11% and 64% for predicting no change", "least_change_taken_as_resolved": "26%"}, "refractive index": {"bar": "missed, with an error in a change of 4.1% among films, against a bar of 3.5% and 19% for predicting no change", "least_change_taken_as_resolved": "7%"}, "dielectric constant κ": {"bar": "missed, with an error in a change of 37% (45% among films), against a bar of 15% and 90% for predicting no change", "least_change_taken_as_resolved": "57%"}, "Tauc gap": {"bar": "missed, with an error in a change of 23%, against a bar of 9% and 39% for predicting no change", "least_change_taken_as_resolved": "26%"}, "mean bond length": {"bar": "missed, with an error in a change of 2.7% among films, against a bar of 2% and 22% for predicting no change", "least_change_taken_as_resolved": "4%"}, "mean coordination number": {"bar": "missed, with an error in a change of 13% (15% among films), against a bar of 10% and 69% for predicting no change", "least_change_taken_as_resolved": "17%"}}}, "known_limit": "In the comparison with measurements, five of nine films with much La or Zr had a calculated κ of 1.6 to 1.8 times the measured one, though two of LaLuO₃ had a third too little. So a rise in κ that comes from adding either may not be real.", "atoms_in_the_cell": {"La": 6, "O": 65, "Zr": 28}, "density_g_per_cm3": 5.482, "youngs_modulus_gpa": 127.088, "mean_coordination": 6.588, "mean_bond_length_angstrom": 2.192, "formation_energy_ev_per_atom": -3.688, "static_dielectric_constant": 19.749, "refractive_index": 2.129, "tauc_gap_ev": 5.248, "bulk_modulus_gpa": 108.316, "shear_modulus_gpa": 48.713, "electronic_dielectric_constant": 4.387, "hse06_gap_between_levels_at_gamma_ev": 5.142, "failures": [], "structure_from_the_learned_potential": {"cubic_cell_side_angstrom": 11.067, "positions_angstrom": {"La": [[10.426, 1.347, 3.032], [4.858, 7.05, 9.432], [4.036, 6.161, 5.806], [4.992, 9.671, 4.187], [3.646, 2.092, 5.22], [7.566, 7.384, 6.326]], "O": [[6.946, 10.164, 7.171], [4.985, 3.893, 9.285], [4.571, 6.351, 3.101], [9.659, 6.451, 5.054], [9.954, 5.625, 10.571], [9.086, 9.534, 9.81], [4.769, 3.835, 6.26], [7.883, 4.947, 6.541], [5.747, 6.016, 7.506], [1.491, 2.444, 6.031], [2.893, 0.36, 3.768], [0.447, 11.028, 4.773], [5.074, 0.153, 2.094], [2.845, 9.308, 5.325], [2.464, 7.154, 10.543], [5.412, 9.334, 9.761], [2.866, 2.016, 0.047], [3.27, 9.024, 2.582], [9.714, 8.404, 7.053], [6.094, 4.476, 2.087], [2.418, 5.122, 8.469], [5.843, 0.971, 4.749], [0.723, 10.488, 10.13], [3.57, 10.913, 8.29], [7.994, 7.035, 3.182], [3.776, 7.781, 7.593], [0.799, 3.1, 2.156], [1.113, 8.183, 7.789], [9.111, 8.204, 1.111], [7.834, 0.764, 2.573], [10.275, 2.993, 7.219], [3.376, 10.583, 0.14], [0.713, 7.806, 4.453], [1.199, 4.507, 10.702], [9.121, 2.85, 1.581], [10.61, 5.499, 2.327], [7.493, 2.349, 6.904], [2.213, 5.608, 2.204], [10.488, 3.531, 4.429], [6.513, 2.306, 0.697], [10.846, 7.983, 10.068], [10.052, 9.387, 3.102], [4.172, 4.719, 0.38], [9.274, 1.325, 5.214], [10.952, 5.659, 7.894], [1.075, 10.826, 7.577], [1.974, 2.46, 8.677], [9.63, 0.364, 7.753], [4.285, 2.473, 2.721], [7.435, 7.765, 8.961], [4.795, 7.624, 0.729], [0.898, 8.164, 1.808], [9.86, 2.387, 10.327], [7.379, 3.193, 4.122], [7.635, 0.936, 9.511], [9.64, 11.006, 1.131], [1.335, 5.362, 5.733], [7.146, 10.366, 0.419], [7.071, 6.101, 0.184], [6.289, 8.795, 2.328], [5.604, 7.706, 5.253], [7.606, 9.898, 4.459], [1.136, 10.881, 1.919], [7.551, 3.775, 9.35], [2.914, 4.085, 4.145]], "Zr": [[2.326, 0.576, 9.61], [6.25, 4.141, 10.969], [2.972, 3.743, 9.983], [8.869, 2.279, 8.594], [10.636, 9.58, 8.452], [3.142, 0.771, 1.799], [5.199, 9.696, 0.69], [7.205, 9.97, 9.162], [6.267, 4.089, 7.564], [0.053, 7.044, 6.28], [1.081, 4.021, 7.294], [6.369, 6.674, 2.123], [8.798, 7.311, 10.397], [8.297, 1.264, 0.388], [3.99, 4.509, 2.435], [8.756, 3.516, 5.46], [10.94, 9.53, 0.679], [6.341, 2.125, 2.826], [2.824, 7.357, 1.47], [0.847, 6.271, 9.647], [2.714, 9.381, 7.268], [0.01, 1.047, 6.371], [7.52, 0.384, 5.748], [1.476, 9.632, 3.646], [10.525, 4.023, 0.759], [8.124, 9.777, 2.421], [10.042, 7.286, 3.169], [0.96, 4.549, 3.639]]}}, "structure_relaxed_by_dft": {"cubic_cell_side_angstrom": 11.028, "positions_angstrom": {"La": [[10.393, 1.341, 3.016], [4.859, 7.002, 9.401], [4.002, 6.119, 5.789], [4.972, 9.646, 4.175], [3.64, 2.068, 5.206], [7.526, 7.364, 6.295]], "O": [[6.906, 10.115, 7.15], [4.989, 3.906, 9.257], [4.491, 6.358, 3.062], [9.629, 6.388, 5.025], [9.931, 5.6, 10.523], [9.048, 9.486, 9.794], [4.734, 3.796, 6.278], [7.876, 4.94, 6.545], [5.729, 5.996, 7.456], [1.486, 2.42, 5.995], [2.875, 0.347, 3.765], [0.456, 10.976, 4.758], [5.055, 0.185, 2.084], [2.844, 9.229, 5.299], [2.479, 7.151, 10.499], [5.347, 9.312, 9.718], [2.851, 2.028, 0.039], [3.281, 9.039, 2.514], [9.676, 8.367, 7.033], [6.056, 4.459, 2.104], [2.429, 5.123, 8.422], [5.801, 0.947, 4.756], [0.722, 10.449, 10.09], [3.575, 10.917, 8.204], [7.964, 7.075, 3.184], [3.765, 7.742, 7.566], [0.823, 3.077, 2.15], [1.118, 8.125, 7.777], [9.1, 8.171, 1.118], [7.794, 0.758, 2.572], [10.244, 2.971, 7.191], [3.356, 10.573, 0.111], [0.72, 7.75, 4.434], [1.217, 4.514, 10.661], [9.066, 2.855, 1.563], [10.568, 5.472, 2.317], [7.467, 2.345, 6.883], [2.173, 5.574, 2.18], [10.454, 3.509, 4.401], [6.467, 2.29, 0.696], [10.815, 7.958, 10.043], [10.056, 9.372, 3.089], [4.163, 4.746, 0.366], [9.249, 1.323, 5.194], [10.905, 5.622, 7.864], [1.08, 10.774, 7.554], [1.968, 2.465, 8.629], [9.585, 0.348, 7.727], [4.234, 2.462, 2.716], [7.379, 7.732, 8.94], [4.81, 7.587, 0.728], [0.909, 8.119, 1.808], [9.864, 2.369, 10.289], [7.332, 3.178, 4.127], [7.598, 0.932, 9.475], [9.596, 10.964, 1.119], [1.324, 5.337, 5.713], [7.1, 10.327, 0.409], [7.067, 6.085, 0.218], [6.255, 8.782, 2.325], [5.587, 7.648, 5.178], [7.596, 9.862, 4.457], [1.128, 10.846, 1.903], [7.543, 3.759, 9.34], [2.925, 4.111, 4.156]], "Zr": [[2.32, 0.58, 9.558], [6.243, 4.134, 10.949], [2.981, 3.745, 9.937], [8.845, 2.263, 8.579], [10.596, 9.539, 8.431], [3.111, 0.781, 1.793], [5.149, 9.67, 0.693], [7.154, 9.926, 9.147], [6.254, 4.068, 7.544], [0.046, 7.003, 6.262], [1.083, 3.99, 7.271], [6.323, 6.672, 2.139], [8.763, 7.273, 10.368], [8.255, 1.254, 0.392], [3.948, 4.491, 2.417], [8.73, 3.52, 5.434], [10.904, 9.489, 0.679], [6.295, 2.111, 2.816], [2.832, 7.319, 1.463], [0.863, 6.268, 9.59], [2.717, 9.341, 7.243], [0.009, 1.033, 6.351], [7.494, 0.386, 5.753], [1.467, 9.595, 3.63], [10.502, 4.009, 0.738], [8.102, 9.728, 2.428], [10.019, 7.257, 3.149], [0.961, 4.544, 3.638]]}}, "run_times": ["melt and quench on the learned potential PET-MAD-S 1.6 (with VASP's single points, to correct its pressure), 6 runs (97 to 102 atoms): 4,943 to 9,988 s each on 4 vCPUs (AMD EPYC, Intel Xeon).", "r²SCAN+rVV10 relaxation in VASP, 6 runs (97 to 102 atoms): 431 to 1,750 s each on 16 vCPUs (AMD EPYC).", "r²SCAN response to a field in VASP, 4 runs (97 to 102 atoms): 2,412 to 4,859 s each on 16 vCPUs (AMD EPYC, Intel Xeon).", "r²SCAN+rVV10 force constants in VASP, 4 runs (97 to 102 atoms): 529 to 1,660 s each on 16 vCPUs (AMD EPYC, Intel Xeon).", "r²SCAN+rVV10 elastic constants in VASP, 6 runs (97 to 102 atoms): 926 to 1,815 s each on 16 vCPUs (AMD EPYC).", "HSE06 levels in VASP, 4 runs (97 to 102 atoms): 230 to 502 s each on 16 vCPUs (AMD EPYC).", "r²SCAN optical spectrum in VASP, 4 runs (97 to 102 atoms): 1,069 to 1,736 s each on 16 vCPUs (AMD EPYC).", "r²SCAN response to a field in VASP (again, by damped steps, as the Born charges had missed their sum rule) (97 atoms): 3,254 s on 16 vCPUs (AMD EPYC)."]}